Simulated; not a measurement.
{"formula": "CaAg4Al4", "space_group": "I4/m", "property": "orbital make-up of the electronic states", "method": {"name": "r²SCAN, with Löwdin's projections of the states", "program": "our DFT code", "known_error": "In our tests on 61 crystals, our DFT code and VASP agreed within 0.05 eV on a centre and 1 point on a share nine times in ten, but another choice of orbitals often changes a share by 10 to 60% of itself, and typically moves a centre by 0.1 eV, or by 0.3 for an early metal's d and 0.7 for a metal's p."}, "notes": ["Our DFT code projects the states on free atoms' orbitals, made orthogonal by Löwdin's method, and our own script averages over energy, so counts and shares are approximate.", "A shell's centre is the mean energy of the middle 80% of its filled states, over all its element's atoms, and its marks are the means around their 10% and 90% points. Its count includes its share of the bonds, so a formally empty shell has one too.", "Energies are from the Fermi level, and states are counted down to −12 eV, or −17 for Al 3p. A shell may have gaps between its marks, so its centre is a mean and needn't be a level. Weight in a distant band can pull a mark far out, and the centre too.", "Densities of states are of both spins, and are converged to about 5%, except beside narrow peaks and in dips. Those at the Fermi level are averaged over about 0.1 eV, so beside a steep edge they take in its tail.", "The rest of the states lies in shells that aren't named, such as most elements' outer s, or in no orbital, as between the atoms. Most metals' empty p shells aren't projected on, so their neighbours' counts and shares take in part of that weight.", "The empty d shell of Ca is projected on for the shares, and not for the counts.", "The d shell of Ca is wide enough to take in part of the neighbours' states, so its weight at the Fermi level can be too high."], "values": {"filled_shells": {"Ag 4d": {"electrons_per_atom": 9.8, "centre_eV": -5.94, "lower_mark_eV": -7.0, "upper_mark_eV": -5.0}, "Al 3p": {"electrons_per_atom": 2.6, "centre_eV": -3.58, "lower_mark_eV": -7.7, "upper_mark_eV": -0.8}}, "states_at_the_fermi_level_per_eV_per_atom": 0.18, "mean_states_per_eV_per_atom_in_ranges_from_the_fermi_level": {"−1.5 to 0 eV": 0.27, "−0.3 to 0 eV": 0.14, "0 to 0.3 eV": 0.25, "0 to 1.5 eV": 0.37}, "shares_at_the_fermi_level_percent": {"Al 3p": 47, "Ca 3d": 18, "Ag 4d": 6, "the rest": 29}, "states_at_the_fermi_level_per_eV_per_atom_of_its_element": {"Ca 3d": 0.28, "Ag 4d": 0.024, "Al 3p": 0.19}}, "structure": {"cell": {"a": 8.803, "c": 4.794}, "sites": [["Ca", "2a", 0, 0, 0], ["Ag", "8h", 0.1998, 0.3223, 0], ["Al", "8h", 0.1026, 0.6093, 0]], "relaxed_in": "r²SCAN", "starting_structure": "a calculated one from the Alexandria database"}, "ground_state": {"method": "r²SCAN", "program": "our DFT code", "energy_above_hull_meV_per_atom": 88, "magnetic_order": "none"}, "notes_on_the_results": {"notes": ["Within 1.5 eV of the Fermi level the density of states, per eV and atom and averaged over about 0.1 eV, is highest (0.48) at the upper end of that range. Within 1.5 eV of the Fermi level it is lowest (0.14) at −0.15 eV."]}, "run_times": {"this_property": ["Our DFT code, r²SCAN single point with density of states, 2 runs (9 atoms, 9×9×9 k-mesh, 16×16×16 k-mesh for the density of states): 23 to 49 s each on 16 vCPUs.", "Of these, the runs added for the analysis of the shells (methods run: r²SCAN) used 6.1 vCPU-minutes.", "Of these, the runs added for the analysis of the Fermi level (methods run: r²SCAN) used 13 vCPU-minutes.", "A calculation may also rest on runs that weren't added for it."]}}